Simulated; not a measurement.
{"formula": "Rb2BiCo3F12", "space_group": "C2/m", "property": "band gap", "method": {"name": "HSE06, without phonons or spin–orbit coupling, but for the values that name the coupling", "program": "dft", "known_error": "In our tests on 44 magnetic insulators of 3d metals, HSE06 missed the measured gap, mostly an edge of absorption, by 0.7 eV on average, and was usually too wide."}, "notes": ["The least direct gap is taken within one spin.", "HSE06 can hold up moments and open a false gap in a compound that is really a metal, as many with one d electron or a mixed valence are.", "That is with the moments along c, and is only an estimate, since a magnet's band edges may be other states in the two methods.", "Coordinates of k are in the reciprocal axes of the conventional cell.", "The remaining notes are on the crystal's structure and ground state.", "r²SCAN+U can choose the wrong magnetic order, or give one to a crystal that really has none.", "With a U, an order of the d orbitals can distort a crystal far more than it really does."], "caution": "The crystal's structure or ground state is in some doubt; see the notes after the results.", "structure": {"cell": {"a": 12.751, "b": 7.448, "c": 7.241, "beta": 123.83}, "sites": [["Rb", "4i", 0.3848, 0, 0.6012], ["Bi", "2a", 0, 0, 0], ["Co", "2c", 0, 0, 0.5], ["Co", "4e", 0.25, 0.25, 0], ["F", "4i", 0.1098, 0, 0.3909], ["F", "4i", 0.3062, 0, 0.1075], ["F", "8j", 0.0899, 0.1856, 0.707], ["F", "8j", 0.1393, 0.2328, 0.1227]], "relaxed_in": "r²SCAN+U (U = 2.3 eV on Co)", "starting_structure": "a calculated one from the Alexandria database"}, "values": {"band_gap_eV": 1.39, "gap_type": "between opposite spins", "valence_top_at": "zone-boundary point k = (0, 0, 0.5)", "conduction_bottom_at": "zone-boundary point k = (0, 0, 0.5)", "least_direct_gap_eV": 2.11, "least_direct_gap_at": "zone-boundary point k = (0, 0, 0.5)", "band_gap_with_spin_orbit_eV": 1.39, "sizes_of_the_largest_moments_within_atomic_spheres_μB": {"Co": 3.18}}, "ground_state": {"method": "r²SCAN+U", "program": "dft", "energy_above_hull_meV_per_atom": 48, "band_gap_eV": 0.47, "band_gap_with_spin_orbit_eV": 0.47, "magnetic_order": "ferrimagnetic", "kind_of_order_is_decided_in_this_method": false}, "notes_on_the_results": {"notes": ["The valence top is in the minority spin, and the conduction bottom in the other.", "Spin–orbit coupling doesn't change the gap in r²SCAN+U on this structure, and so is taken not to change HSE06's.", "The coupling changes the ground state's gap by at most a third, and on average narrows its direct gaps by under a third of the least one, so the bands are taken not to be inverted by it.", "The remaining notes are on the crystal's structure and ground state.", "The crystal's relaxation began in space group R-3m with 18 atoms in the primitive cell, and didn't keep that symmetry.", "The magnetic order is undecided, since the lowest states are too close to rank with confidence."]}, "run_times": {"this_property": ["HSE06 single point with band energies (18 atoms, 3×3×3 k-mesh, bands at 5 k-points, spin-polarised): 78 s on 16 vCPUs (Intel Xeon)."]}}